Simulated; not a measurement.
{"formula": "Cs2KVF6", "space_group": "R-3m", "property": "lattice thermal conductivity", "of": {"temperature_K": 600}, "method": {"name": "the phonons' Boltzmann equation with three-phonon, four-phonon and isotope scattering but none by spins, and wave-like tunnelling between branches, on forces from r²SCAN+U", "program": "The DFT code, phono3py 4.13 and FourPhonon 1.3, with our own scripts for the force constants", "known_error": "Our test against measurement left out runs that failed such a check."}, "notes": ["The forces are those of the ferromagnetic state that was calculated, at 0 K. Heat that the spins carry is left out, and so is their scattering of phonons. That scattering would lower the lattice's part, above all where the spins are disordered. In our test at 300 K, MnF₂, MnO and MnTe, and NiO and Fe₂O₃ with a U, came out at 0.7 to 1.4 times their measured conductivities, but Cr₂O₃ at 3.4 times.", "Wavevectors q are in the reciprocal axes of the conventional cell.", "The remaining notes are on the crystal's structure and ground state.", "In our tests on five chlorides and bromides, the gap in r²SCAN with a U was up to 1.5 eV too narrow. We have tested no fluoride, whose gap may be several eV too narrow.", "r²SCAN+U can choose the wrong magnetic order, or give one to a crystal that really has none.", "With a U, an order of the d orbitals can distort a crystal far more than it really does."], "caution": "Some of these results are doubtful; see the notes after them.", "structure": {"cell": {"a": 6.385, "c": 15.72}, "sites": [["Cs", "6c", 0, 0, 0.2492], ["K", "3a", 0, 0, 0], ["V", "3b", 0, 0, 0.5], ["F", "18h", 0.144, 0.856, 0.5719]], "relaxed_in": "r²SCAN+U (U = 1 eV on V)", "starting_structure": "a measured one from the Crystallography Open Database"}, "values": {"conductivity_W_per_m_K": null}, "ground_state": {"method": "r²SCAN+U", "program": "dft", "energy_above_hull_meV_per_atom": 0, "magnetic_order": "ferromagnetic", "kind_of_order_is_decided_in_this_method": false}, "notes_on_the_results": {"notes": ["Those differ slightly, which adds to the error of any difference between the runs, and can by itself fail a check.", "The conductivity isn't settled, since the fitted force constants miss the harmonic forces by 7.2%, where the limit is 5%. That is a failure of the fit, which in a magnet or a metal can come of the electrons changing their state as the atoms move.", "The fitted force constants miss the cubic forces by 32.0%, where the limit is 25%. That is a failure of the fit, which in a magnet or a metal can come of the electrons changing their state as the atoms move. In displacements as large as thermal motion's at 600 K the cubic forces are 35.5% of the harmonic ones, and we trust force constants of the lattice at rest only up to 30%. Its phonons' widths are on average 19.0% of their frequencies, counting none as over 100%, where we trust this perturbation theory only up to 8%. Without four-phonon scattering, whose calculated rates are unsure once they are so high, the mean width would be 7.2%. The solution itself came to 0.63 W/(m K), as a mean over directions. That and the figures below may be far off, and count as no values. In our tests, crystals that were too anharmonic mostly came out at 0.4 to 0.9 times their measured conductivities, but CuI at 4 times. The force constants were fitted to the forces in 96 randomly displaced supercells, with Born charges found by perturbation theory with PBEsol+U, on the crystal as relaxed in that, with a U of 2.4 eV on V.", "By direction, the solution came to 0.65 W/(m K) in the plane of a and b, and 0.59 along c.", "The heat capacity is 2.18 MJ/(m³ K). In displacements as large as classical thermal motion's, the cubic forces are 35% of the harmonic ones. The strongest bonds set that figure, which says little of a loosely held atom. Over all the modes, most of which carry little heat, the phonons' widths are on average 19.0% of their frequencies, and would be 7.2% without four-phonon scattering. Four-phonon collisions make 27% of the scattering of those that carry the heat.", "Half of the heat is carried by phonons below 42 cm⁻¹, and nine tenths below 176, in a spectrum that reaches 542 and whose widest gap runs from 358 to 474. Half is carried by free paths of over 3.9 nm, in modes that hold 1.1% of the heat capacity. Half is carried by phonons that are faster than 1.9 km/s, and half by those that live longer than 2.2 ps. These medians follow whichever modes still carry the heat, so more scattering can raise them.", "By frequency, in steps of 50 cm⁻¹ from zero, the shares of the heat are 66, 17, 5, 2, 3 and 3%, with 4% above 300. By branch, counted from the lowest at each wavevector, the first 6 carry 23, 22, 29, 2, 1 and 1%, and the other 24 together 22%.", "These are the 8 modes with the largest shares of the heat on this mesh of 1,215 wavevectors, each with its number of equivalent wavevectors, its frequency, speed and lifetime, and their joint share: branch 3 at q = (1/9, 0, 0), ×6, 26 cm⁻¹, 3.7 km/s, 6.5 ps, 5.8%; branch 3 at q = (1/9, 0, 1/5), ×6, 29 cm⁻¹, 3.5 km/s, 5.5 ps, 3.5%; branch 3 at q = (0, 1/9, 1/5), ×6, 31 cm⁻¹, 3.5 km/s, 4.8 ps, 3.0%; branch 2 at q = (1/9, 0, 0), ×6, 15 cm⁻¹, 2.2 km/s, 7.0 ps, 2.2%; branch 3 at q = (0, 0, 1/5), ×2, 15 cm⁻¹, 3.6 km/s, 12 ps, 2.0%; branch 1 at q = (1/9, 0, 0), ×6, 15 cm⁻¹, 2.2 km/s, 6.5 ps, 2.0%; branch 3 at q = (1/9, 1/9, 1/5), ×12, 45 cm⁻¹, 2.9 km/s, 2.6 ps, 1.7%; branch 2 at q = (1/9, 0, 1/5), ×6, 18 cm⁻¹, 2.2 km/s, 5.3 ps, 1.3%. The modes nearest Γ also stand for the longer waves that the mesh misses, so their shares, and those of the lowest frequencies, depend on the mesh. The four-phonon rates are sampled at random, so the lifetime and share of a mode that is scattered mostly that way can be far off.", "It would be 34% higher without four-phonon scattering, the same with one isotope of each element, and the same by relaxation times, which treat every collision as resisting the flow. Tunnelling between modes gives 45% of it, or 0.28 W/(m K), which is left out of the shares of the heat above. Our own correction for the longest sound waves, which phono3py's mesh samples poorly, gives 6% of the conductivity. In grains of 100 nm, whose walls scatter every phonon, it is 0.60 W/(m K), or 95% as much. That includes 0.28 W/(m K) of tunnelling, which was calculated again with the walls' scattering added to the modes' widths. Of the heat in those grains, tunnelling aside, half is carried below 44 cm⁻¹ and nine tenths below 192, and the lowest three branches carry 72%. With tunnelling, the conductivity within such a grain is 0.62 W/(m K) along a, 0.62 along b and 0.57 along c. Tunnelling isn't calculated again for the mean values without four-phonon scattering and with one isotope of each element, but is held at 0.28 W/(m K).", "By the fitted force constants, the lowest optical mode at Γ is 65 cm⁻¹, moving the atoms mostly along c, with 100% of its kinetic energy on Cs; and the lowest mode of the waves that double the cell, at q = (0, 0, 3/2), is 53 cm⁻¹, moving the atoms mostly perpendicular to c, with 86% of its kinetic energy on Cs. A mode can be low because its atoms are heavy, so these shares needn't show which atom is held most loosely.", "At 600 K its phonons are strongly damped. Heat then also shifts their frequencies, which is left out, and can change the value by a third or more.", "A separate calculation of its harmonic spectrum, by frozen waves, found no imaginary mode at its own wavevectors.", "The remaining notes are on the crystal's structure and ground state.", "The crystal's structure is within 0.1 Å of space group Fm-3m.", "The crystal's relaxation began in space group Fm-3m with 10 atoms in the primitive cell, and didn't keep that symmetry.", "The magnetic order is undecided, since the lowest states are too close to rank with confidence."]}, "run_times": {"this_property": ["Drawing of randomly displaced supercells: 1 s on 4 vCPUs (AMD EPYC).", "r²SCAN+U single point, 95 runs (spin-polarised): from 27 s (30 atoms, 12 k-points) to 4.1 min (50 atoms, 12 k-points) on 16 vCPUs (AMD EPYC), summing to 2.2 h.", "r²SCAN+U single point, 5 runs (spin-polarised): from 5.7 min (50 atoms, 6 k-points) to 12 min (40 atoms, 12 k-points) on 16 vCPUs (AMD EPYC), summing to 45 min.", "PBEsol+U single point, 4 runs (10 atoms, spin-polarised): from 6 s to 8 s (both of those: 4×4×4 k-mesh) on 4 vCPUs (AMD EPYC), summing to 27 s.", "PBEsol+U search for the lowest filling of the orbitals, 2 runs (10 atoms, 16 k-points, spin-polarised, light settings): 4 to 12 s each on 4 vCPUs (AMD EPYC).", "PBEsol+U relaxation (10 atoms, 4×4×4 k-mesh, spin-polarised, 7 steps): 17 s on 4 vCPUs (AMD EPYC).", "PBEsol+U relaxation (10 atoms, 6×6×6 k-mesh, spin-polarised, 2 steps): 8 s on 16 vCPUs (AMD EPYC).", "PBEsol+U single point with band energies, 2 runs (10 atoms, 6×6×6 k-mesh, spin-polarised): 21 s (bands at 20 k-points) and 26 s (bands at 60 k-points) on 4 vCPUs (AMD EPYC).", "PBEsol+U DFPT permittivity and Born charges with their ground state (10 atoms, 108 k-points, further k-points of its own for the field's response, spin-polarised): 31 s on 16 vCPUs (AMD EPYC).", "phono3py and FourPhonon, phonon Boltzmann transport with three-phonon scattering and randomly sampled four-phonon processes, after a fit of force constants to given forces (10 atoms, 1,215 three-phonon q-points): 2.7 min on 16 vCPUs (AMD EPYC).", "Together these used 49 vCPU-hours."]}}